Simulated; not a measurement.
{"formula": "Tb3SiBr3", "space_group": "I4_132", "property": "Bader charges", "method": {"name": "r²SCAN+rVV10, with Bader's analysis of the density", "program": "our DFT code", "known_error": "In our tests on ten compounds of lanthanides with 4f in the core, our DFT code's charge on the lanthanide was 0.03 to 0.08 e higher than VASP's, and no other element's differed by more."}, "notes": ["A Bader charge is not an oxidation state: in a salt it's usually smaller, and in an alloy it also counts how the atoms share the space.", "Our own script averages the atoms' charges, and gives any maximum of the density on a bond between two like atoms of a non-metal or metalloid to those atoms.", "Electrons between the atoms, as in an electride, count as an atom's unless the density has a maximum there.", "The remaining notes are on the crystal's structure and ground state.", "Tb is calculated as trivalent, with its 4f electrons held in the core, so their moment and levels are left out. Its PAW file is pslibrary's, regenerated with an added f projector that was set by agreement with VASP."], "structure": {"cell": {"a": 11.494}, "sites": [["Tb", "24g", 0.125, 0.1142, 0.3642], ["Si", "8a", 0.125, 0.125, 0.125], ["Br", "24h", 0.125, 0.3827, 0.8673]], "relaxed_in": "r²SCAN+rVV10", "starting_structure": "a measured one from the Crystallography Open Database"}, "values": {"mean_charges_e": {"Tb": 1.54, "Si": -2.18, "Br": -0.81}, "mean_basin_volumes_Å3": {"Tb": 18.5, "Si": 31.2, "Br": 34.3}}, "ground_state": {"method": "r²SCAN+rVV10", "program": "our DFT code", "energy_above_hull_meV_per_atom": 0, "magnetic_order_without_4f_moments": "none"}, "run_times": {"this_property": ["Our DFT code, r²SCAN+rVV10 single point with Bader charges (28 atoms, 5×5×5 k-mesh): 31 s on 16 vCPUs (AMD EPYC)."]}}